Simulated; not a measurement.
{"formula": "SrRuF6", "space_group": "C2", "property": "effective masses", "method": {"name": "r²SCAN without spin–orbit coupling or phonons, as the bare bands' conductivity masses, averaged over each edge's carriers at 300 K", "program": "The DFT code and BoltzTraP2 26.3.1", "known_error": "We have no test on magnets or on bands as narrow as its electrons' and holes', whose masses depend strongly on the functional, and whose real carriers often hop as small polarons."}, "notes": ["A carrier's mass is the harmonic mean over directions.", "The distance to the next band is the least at one k-point, among the states within 0.1 eV of the edge.", "The moments are held in their order, which a real crystal may have lost at 300 K. Another order, even of nearly the same energy, can halve or double a heavy mass.", "Values are capped at 50 mₑ. A heavier mass is only rough, and the interpolation's noise can make it far too light.", "The remaining notes are on the crystal's structure and ground state.", "r²SCAN can choose the wrong magnetic order, or give one to a crystal that really has none."], "caution": "Some of these results are doubtful; see the notes after them.", "values": {"electron_mass_mₑ": "over 50", "electron_masses_by_direction_mₑ": {"along b": "over 50", "at 2° from a": "over 50", "at 2° from the normal to the ab plane": "over 50"}, "electron_density_of_states_mass_mₑ": 31, "effective_density_of_conduction_states_at_300_K_per_cm3": 4.3e+21, "distance_to_the_next_conduction_band_of_its_spin_eV": 0.0, "hole_mass_mₑ": "over 50", "hole_masses_by_direction_mₑ": {"at 19° from the normal to the bc plane": "over 50", "at 19° from c": "over 50", "along b": "over 50"}, "hole_density_of_states_mass_mₑ": 28, "effective_density_of_valence_states_at_300_K_per_cm3": 3.7e+21, "distance_to_the_next_valence_band_of_its_spin_eV": 0.03}, "structure": {"cell": {"a": 11.411, "b": 8.529, "c": 5.687, "beta": 115.77}, "sites": [["Sr", "2a", 0, 0, 0], ["Sr", "2b", 0, 0.3861, 0.5], ["Ru", "4c", 0.2483, 0.2873, 0.2867], ["F", "4c", 0.1223, 0.2454, 0.9233], ["F", "4c", 0.1316, 0.1698, 0.3954], ["F", "4c", 0.1368, 0.8258, 0.3529], ["F", "4c", 0.1416, 0.4585, 0.2753], ["F", "4c", 0.1458, 0.9115, 0.8261], ["F", "4c", 0.1536, 0.6078, 0.7143]], "relaxed_in": "r²SCAN", "starting_structure": "a calculated one from the Alexandria database"}, "ground_state": {"method": "r²SCAN", "program": "dft", "energy_above_hull_meV_per_atom": 0, "magnetic_order": "antiferromagnetic", "kind_of_order_is_decided_in_this_method": false}, "notes_on_the_results": {"notes": ["Electrons: 94 mₑ along b, 180 at 2° from a and 2800 at 2° from the normal to the ab plane, with a harmonic mean of 180. Their density-of-states mass, with all bands and valleys, is 30.8 mₑ. At the edge's own wavevector, the next band of its spin lies 0.03 eV higher. Among the states within 0.1 eV of the edge, that vertical distance falls to zero.", "Holes: 300 mₑ at 19° from the normal to the bc plane, 1100 at 19° from c and 2400 along b, with a harmonic mean of 650. Their density-of-states mass, with all bands and valleys, is 28.0 mₑ. At the edge's own wavevector, the next band of its spin lies 0.06 eV lower. Among the states within 0.1 eV of the edge, that vertical distance falls to about 0.03 eV.", "The gap of these bands, 0.77 eV, is well under HSE06's, 2.62, so their edges may be other states than the real ones, or have other shapes.", "The magnetic cell is twice as large as the crystal's primitive cell. That folds the bands, so the next band can be the same one, brought from another wavevector.", "The interpolation failed our checks on a uniform k-mesh of 120 points, so these masses are from one of 300, with any finer points near the band edges.", "The remaining notes are on the crystal's structure and ground state.", "The crystal's relaxation began in space group P312 with 8 atoms in the primitive cell, and didn't keep that symmetry.", "The magnetic order is undecided, since the lowest states are too close to rank with confidence.", "The gap depends on the order: in r²SCAN and on the same k-points, another state, with a net moment of 2.0 μB per formula unit, has a gap that is 0.06 eV narrower.", "Without a U, the gap in r²SCAN of a compound with moments on an open d shell can be several times too narrow.", "The ground state leaves out spin–orbit coupling, which is strong on Ru, and can change or remove the moments, and with them the order and any gap."]}, "run_times": {"this_property": ["r²SCAN single point with band energies, 10 runs (32 atoms, 96 k-points, spin-polarised): from 48 s (bands at 2 k-points) to 5.8 min (bands at 320 k-points) on 16 vCPUs (AMD EPYC), summing to 27 min.", "BoltzTraP2, band interpolation and Boltzmann transport, 2 runs (32 atoms, 12 bands): 4 s (39 irreducible k-points) and 4 s (107 irreducible k-points) on 4 vCPUs (AMD EPYC).", "Together these used 7.2 vCPU-hours."]}}